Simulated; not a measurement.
{"formula": "AgInGeS3", "space_group": "Cmcm", "property": "refractive index and optical absorption", "method": {"name": "r²SCAN by independent particles, moved to HSE06's gap, without excitons, local fields, phonons or spin–orbit coupling", "program": "dft", "known_error": "In our tests on 54 crystals with direct gaps over 1.2 eV, it missed the refractive index measured below the gap by 3% on average, while Abbe numbers were about a quarter too high, and absorption near the edge was often only half the measured."}, "notes": ["The onsets share the error of HSE06's gap. In our tests on 80 compounds of Cu or Ag, HSE06 missed the measured gap by 0.35 eV on average, and was usually too narrow.", "Coordinates of k are in the reciprocal axes of the conventional cell.", "The remaining notes are on the crystal's structure and ground state.", "r²SCAN puts Cu's and Ag's filled d levels too high, so such a compound's gap is typically 0.6 to 1.1 eV too narrow, and can close."], "caution": "Some of these results are doubtful; see the notes after them.", "structure": {"cell": {"a": 3.696, "b": 13.785, "c": 10.234}, "sites": [["Ag", "4c", 0, 0.3324, 0.25], ["In", "4a", 0, 0, 0], ["Ge", "4c", 0, 0.6694, 0.25], ["S", "4c", 0, 0.0527, 0.25], ["S", "8f", 0, 0.3693, 0.0187]], "relaxed_in": "r²SCAN", "starting_structure": "a calculated one from the Open Quantum Materials Database"}, "values": {"refractive_index_at_long_wavelengths": 3.0, "electronic_permittivity": 9.03, "refractive_index_at_589_nm": 3.47, "refractive_index_at_589_nm_by_polarisation": {"along a": 3.24, "along b": 3.49, "along c": 3.68}, "birefringence_at_long_wavelengths": 0.277, "birefringence_at_589_nm": 0.432, "abbe_number": null, "onset_of_direct_absorption_at_1_per_μm_eV": 1.8, "onset_above_band_gap_eV": 0.14, "onset_of_direct_absorption_at_10_per_μm_eV": 2.62, "direct_absorption_at_589_nm_per_μm": 2.5, "efficiency_of_an_ideal_solar_cell_0.5_μm_thick_by_direct_absorption_percent": 22.8}, "ground_state": {"method": "r²SCAN", "program": "dft", "energy_above_hull_meV_per_atom": 97, "magnetic_order": "none"}, "notes_on_the_results": {"notes": ["Every transition is moved up by 0.45 eV, which makes the least direct gap 1.76 eV, as in HSE06. The band gap in HSE06 is 1.65 eV, and without phonons nothing is absorbed between the two.", "The transition across r²SCAN's least direct gap, at a point near k = (0, 0, 0.12), is weak: its Kane energy 2|p|²/m is 0.86 eV, as a mean over polarisations (0.00 along a, 2.6 along b and 0.00 along c). The first transition at that point whose mean Kane energy is 1 eV or more lies 1.13 eV higher.", "Some polarisation reaches 1 per μm at 1.76 eV, and at 2.27 eV all of them do, a spread of 0.51 eV. By axis, it is first reached at 2.27 eV along a, 1.76 eV along b and 2.27 eV along c.", "Up to 9 eV, the mean ε₂, smoothed by 0.1 eV, has peaks of 11 at 3.0 eV and 15 at 4.8 eV.", "Light of 589 nm lies above the direct gap, so the index there is the real part of a complex one, which we haven't tested and which can change fast with the wavelength. The mean index rises by 0.6019 from 656 to 486 nm, for an Abbe number of 4.1, which doesn't count, since the crystal absorbs at or near those wavelengths.", "Sunlight (AM1.5G) offers 24.0 mA/cm² above the band gap of 1.65 eV, of which a film 500 nm thick on a mirror, with no reflection at its front, absorbs 18.4 by direct transitions. With only the radiative loss of a perfect absorber with that gap, a film's efficiency would be 22.8%."]}, "run_times": {"this_property": ["HSE06 single point with band energies (12 atoms, 81 k-points, bands at 9 k-points): 30 s on 16 vCPUs (AMD EPYC).", "r²SCAN single point with independent-particle optics (12 atoms, 80 k-points, 40-point k-mesh for the optics, 114 bands, k·p interpolation between the k-points): 52 s on 4 vCPUs (AMD EPYC).", "r²SCAN single point with independent-particle optics (12 atoms, 80 k-points, 1 k-point for the optics, 18 empty bands): 21 s on 4 vCPUs (AMD EPYC).", "Together these used 13 vCPU-minutes."]}}